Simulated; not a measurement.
{"formula": "RbNbS3", "space_group": "Cmc2_1", "property": "relaxed structure and formation energy", "method": {"name": "r²SCAN+rVV10", "program": "dft"}, "notes": ["The hull is built from a list of measured and predicted phases of these elements, in the same method. Most of those were relaxed by a learned potential and then loosely by DFT, which in a few left the potential's cell as it was.", "In our tests the cohesive energies of 22 transition metals missed by 0.4 eV per atom on average, and a compound carries its elements' errors in proportion.", "A label such as S1 counts that element's sites, in the structure's order.", "The formation energy is relative to bcc Rb, bcc Nb and orthorhombic S₈.", "Our list of phases has no other structure of this formula, so none was compared."], "caution": "Some of these results are doubtful; see the notes after them.", "values": {"formation_energy_eV_per_atom": -1.285, "energy_above_hull_meV_per_atom": 15, "cohesive_energy_eV_per_atom": 4.65, "band_gap_eV": 0.79, "gap_is_direct": true, "least_direct_gap_eV": 0.79, "density_g_per_cm3": 3.42, "volume_Å3_per_atom": 26.64, "magnetic_order": "none", "dimensions_of_bonding": 3, "is_polar": true, "nearest_neighbours_Å": {"Nb–S": 2.21, "Rb–S": 3.46}, "neighbours": {"Rb": "12 S at 3.46 to 3.88 Å [RbS₁₂ anticuboctahedron]", "Nb": "5 S (1 at 2.21, 2 at 2.39 and 2 at 2.48 Å) and 2 Nb at 3.17 Å [NbS₅ square pyramid]", "S1": "1 Nb at 2.21 Å and 4 Rb (1 at 3.46, 1 at 3.51 and 2 at 3.52 Å)", "S2": "2 Nb at 2.39 and 2.48 Å (81° apart) and 4 Rb at 3.46 to 3.88 Å"}, "lowest_mixture_of_other_formulas": [{"formula": "RbNb2S4", "space_group": "Pbcm", "share_of_atoms": 0.467, "formation_energy_eV_per_atom": -1.457, "structure_is_by_analogy": true}, {"formula": "Rb3Nb2S11", "space_group": "P2_1/c", "share_of_atoms": 0.356, "formation_energy_eV_per_atom": -1.007, "structure_is_from": "the Materials Project"}, {"formula": "Rb3NbS4", "space_group": "Pnma", "share_of_atoms": 0.178, "formation_energy_eV_per_atom": -1.472, "structure_is_from": "the Materials Project"}], "energy_above_that_mixture_meV_per_atom": 15}, "structure": {"cell": {"a": 7.028, "b": 12.464, "c": 6.082}, "sites": [["Rb", "4a", 0, 0.1735, 0], ["Nb", "4a", 0, 0.4634, 0.3111], ["S", "4a", 0, 0.31, 0.4945], ["S", "8b", 0.2355, 0.439, 0.0109]], "relaxed_in": "r²SCAN+rVV10", "before_relaxation": {"source": "a calculated one from the Open Quantum Materials Database", "space_group": "Cmc2_1", "cell": {"a": 7.281, "b": 13.015, "c": 6.367}, "sites": [["Rb", "4a", 0, 0.1888, 0], ["Nb", "4a", 0, 0.454, 0.414], ["S", "4a", 0, 0.2868, 0.4965], ["S", "8b", 0.2301, 0.4685, 0.1249]]}}, "notes_on_the_results": {"notes": ["DFT reaches this structure both by itself and after a learned potential has taken the relaxation's first steps. No distortion of lower symmetry was looked for, except any that an order of spins or orbitals brings, so the crystal may be unstable against one.", "The crystal's relaxation moved far from the starting structure.", "Through its 5 S, Nb shares edges with 2 Nb. That count leaves out Rb.", "No moments survive from a start with parallel spins.", "The band gap is direct, at Γ.", "At its size, the gap in r²SCAN+rVV10 is typically 20 to 40% too narrow, by our tests, and can be under half the real one."], "on_the_method": {"known_error": "On compounds with a large volume per atom in our tests, it missed measured formation enthalpies by 0.06 eV per atom and volumes by 1.7% on average. Its competing phases and elements may have used any of our builds. Put on one zero, their energies agreed within 0.13 meV per atom in nine of ten, but about one magnetic run in fifty ended in another state."}}, "run_times": {"relaxation_and_ground_state": ["The learned potential PET-MAD, first guess at the structure, which DFT may not use (10 atoms): 17 s on 4 vCPUs (AMD EPYC).", "r²SCAN+rVV10 single point, 5 runs (10 atoms): from 15 s (144 k-points) to 21 s (36 k-points, spin-polarised) on 4 vCPUs (Intel Xeon), summing to 88 s.", "r²SCAN+rVV10 relaxation, 3 runs (10 atoms): from 12 s (36 k-points, 2 steps) to 45 s (36 k-points, 9 steps) on 4 vCPUs (Intel Xeon), summing to 70 s.", "r²SCAN+rVV10 relaxation (10 atoms, 64 k-points, 2 steps): 5 s on 16 vCPUs (Intel Xeon).", "r²SCAN+rVV10 single point with band energies (10 atoms, 96 k-points, bands at 95 k-points): 12 s on 16 vCPUs (Intel Xeon).", "r²SCAN+rVV10 single point with band energies (10 atoms, 96 k-points, bands at 4 k-points): 12 s on 4 vCPUs (Intel Xeon).", "Together these used 17 vCPU-minutes."]}}